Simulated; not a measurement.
{"formula": "V2ICl5", "space_group": "P1", "property": "refractive index and optical absorption", "method": {"name": "r²SCAN+U+rVV10 by independent particles, moved to HSE06's gap, without excitons, local fields, phonons or spin–orbit coupling", "program": "dft", "known_error": "We have no test on magnets, and in our tests on 54 other crystals with direct gaps over 1.2 eV, it missed the refractive index measured below the gap by 3% on average."}, "notes": ["In a magnet one shift for all transitions is crude, and those within an ion's own shell, which colour many such crystals, are missing. Local fields would lower the index and the absorption most for light polarised perpendicular to its chains. If p, d or f levels of I form a band edge, spin–orbit coupling mixes them, which can brighten a weak or forbidden transition, though not one that parity forbids.", "Spin–orbit coupling, which is left out, narrows the band gap by an estimated 0.11 eV, and may move the onsets by as much.", "HSE06 can hold up moments and open a false gap in a compound that is really a metal, as many with one d electron or a mixed valence are.", "The onsets share the error of HSE06's gap. In our tests on 44 magnetic insulators of 3d metals, HSE06 missed the measured gap, mostly an edge of absorption, by 0.7 eV on average, and was usually too wide.", "The remaining notes are on the crystal's structure and ground state.", "In our tests on five chlorides and bromides, the gap in r²SCAN with a U was up to 1.5 eV too narrow.", "With spin–orbit coupling a gap in r²SCAN+U+rVV10 is usually too narrow, so it needn't be nearer the real one than the gap without.", "r²SCAN+U+rVV10 can choose the wrong magnetic order, or give one to a crystal that really has none.", "With a U, an order of the d orbitals can distort a crystal far more than it really does."], "structure": {"cell": {"a": 6.017, "b": 6.297, "c": 6.302, "alpha": 63.1, "beta": 86.11, "gamma": 87.14}, "sites": [["V", "1a", 0, 0, 0], ["V", "1a", 0.4933, 0.0005, 0.0005], ["I", "1a", 0.7432, 0.3444, 0.6555], ["Cl", "1a", 0.2211, 0.2865, 0.0218], ["Cl", "1a", 0.2512, 0.7118, 0.2876], ["Cl", "1a", 0.2664, 0.9808, 0.7135], ["Cl", "1a", 0.7257, 0.0143, 0.2856], ["Cl", "1a", 0.7712, 0.7146, 0.9852]], "relaxed_in": "r²SCAN+U+rVV10 (U = 1 eV on V)", "starting_structure": "a calculated one from the Open Quantum Materials Database"}, "values": {"refractive_index_at_long_wavelengths": 2.03, "electronic_permittivity": 4.12, "refractive_index_at_589_nm": 2.17, "refractive_index_at_589_nm_by_polarisation": {"at 28° from b": 2.01, "at 50° from c": 2.13, "at 42° from a": 2.36}, "birefringence_at_long_wavelengths": 0.234, "birefringence_at_589_nm": 0.349, "abbe_number": null, "onset_of_direct_absorption_at_1_per_μm_eV": 2.47, "onset_above_band_gap_eV": 0.05, "onset_of_direct_absorption_at_10_per_μm_eV": 2.54, "direct_absorption_at_589_nm_per_μm": 0, "efficiency_of_an_ideal_solar_cell_0.5_μm_thick_by_direct_absorption_percent": 12.5}, "ground_state": {"method": "r²SCAN+U+rVV10", "program": "dft", "energy_above_hull_meV_per_atom": 60, "magnetic_order": "antiferromagnetic"}, "notes_on_the_results": {"notes": ["Every transition is moved up by 1.11 eV, which makes the least direct gap 2.46 eV, as in HSE06. The band gap in HSE06 is 2.42 eV, and without phonons nothing is absorbed between the two.", "The transition across r²SCAN+U+rVV10's least direct gap is forbidden or nearly so: its Kane energy 2|p|²/m is under 0.01 eV. The first transition at that point whose mean Kane energy is 1 eV or more lies 2.38 eV higher. But absorption is strong just above that gap, so the transition across the least direct gap doesn't describe the edge.", "The polarisations' onsets lie close together: their spread, from where one reaches 1 per μm to where all do, is 0.04 eV.", "Up to 9 eV, the mean ε₂, smoothed by 0.1 eV, has peaks of 1.4 at 2.6 eV, 4.8 at 5.1 eV and 3.8 at 6.3 eV.", "The mean index rises by 0.2674 from 656 to 486 nm, for an Abbe number of 4.4, which doesn't count, since the crystal absorbs at or near those wavelengths.", "Sunlight (AM1.5G) offers 7.2 mA/cm² above the band gap of 2.42 eV, of which a film 500 nm thick on a mirror, with no reflection at its front, absorbs 6.4. With only the radiative loss of a perfect absorber with that gap, a film's efficiency would be 12.5%.", "The remaining notes are on the crystal's structure and ground state.", "The crystal's relaxation began in space group Amm2 with 8 atoms in the primitive cell, and didn't keep that symmetry."]}, "run_times": {"this_property": ["HSE06 single point with band energies (16 atoms, 18 k-points, bands at 7 k-points, spin-polarised): 2.0 min on 16 vCPUs (Intel Xeon).", "r²SCAN+U+rVV10 single point with independent-particle optics (16 atoms, 108 k-points, 175 bands, k·p interpolation between the k-points, spin-polarised): 3.5 min on 16 vCPUs (Intel Xeon).", "r²SCAN+U+rVV10 single point with independent-particle optics (16 atoms, 108 k-points, 1 k-point for the optics, 45 empty bands, spin-polarised): 2.2 min on 16 vCPUs (Intel Xeon).", "Together these used 2.1 vCPU-hours."]}}